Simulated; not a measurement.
{"material": "amorphous SiO₂/largely crystalline HfO₂ with an oxide layer of 50% Be and 50% Cs", "family": "dipole layers between amorphous silica and largely crystalline hafnia", "design": {"dopant": "Cs", "codopant": "Be", "share": 50}, "added_cations_1e14_per_cm2": {"Be": 3.63, "Cs": 3.63}, "method": "Learned potentials made this structure. NEP89 quenched the two films, and PET-MAD relaxed them, and then, with every mass set to 25 u, melted the middle of the stack at 5000 K, held it at 3200 K for 4.5 ps, cooled it to 1400 K in 9 ps and then to 100 K, and relaxed it. r²SCAN at 500 eV (PAW, Γ point, dipole correction) then relaxed it for up to 12 steps, towards 0.12 eV/Å. Atoms tagged 0 stayed where the potentials put them, and those tagged 2 moved as one body. The undoped stacks' and crystalline oxides' values were calculated beforehand in the DFT code, with the same PAW files. A threshold shift is the vacuum step of a blank, which is the same stack with a layer of HfO₂, less this stack's.", "check_against_measurements": "This method missed its check: for six elements, differences between mean shifts were 0.32 V off, where 0.25 was allowed and predicting no change gives 0.44. That supports a large change's direction, and not its size. The other quantities are unchecked. No measured shift was compared for Be. No measured shift was compared for Cs.", "limits": "There is no silicon channel, gate metal or fixed charge, and the layer was put at the interface by hand. The potentials have no explicit long-range electrostatics. PET-MAD's energies favour large dipoles more than r²SCAN's do, so it probably exaggerates differences between layers. The slab's free faces can set its gap. The melt's height is fixed by an assumed volume for each oxide, which the added thickness mostly repeats.", "note": "This is one small glass. Its step scatters from glass to glass by 0.6 to 1.2 V, depending on the layer, so only the mean of many is a prediction. A state's shares are as the DFT code divides it among the atoms, and another division would give other shares.", "zero_of_the_shifts": "The blank only adds HfO₂ to HfO₂, which should shift nothing, yet its vacuum step lies 0.26 ± 0.05 V from that of the stack with no layer, for an unknown cause. So the zero of these shifts is unsure by about that much, and those from the blank were mostly more negative than the measured ones.", "threshold_shift_of_all_cells_V": {"mean": -1.373, "standard_error": 0.101, "cells": 124, "mean_from_the_stack_with_no_layer": -1.105}, "r2SCAN": {"vacuum_step_hafnia_less_silica_eV": 2.193, "slab_gap_eV": 1.728, "highest_filled_state_shares": {"Si": 0.0, "O": 0.92, "Hf": 0.01, "Be": 0.06, "Cs": 0.0}, "lowest_empty_state_shares": {"Si": 0.3, "O": 0.69, "Hf": 0.0, "Be": 0.01, "Cs": 0.01}, "threshold_shift_V": -4.215, "largest_force_left_eV_per_angstrom": 0.114, "dopants": {"Be": {"effective_coordination_number": 3.02, "oxygen_bond_angstrom": 1.571, "share_of_its_oxygens_on_Si": 0.33, "share_of_its_oxygens_on_Hf": 0.58}, "Cs": {"effective_coordination_number": 6.49, "oxygen_bond_angstrom": 3.058, "share_of_its_oxygens_on_Si": 0.52, "share_of_its_oxygens_on_Hf": 0.52}}, "Si_O_Si_bridges": 46, "oxygens_on_one_Si": 4, "O_O_bonds": 0}, "structure_from_the_learned_potentials": {"cell_angstrom": [10.5, 10.5, 29.0], "elements": "Si O Si O Si O Si Si O O O Si O Si O O O Si O O O O Si O Si O O O O Si O O O O O O Si Si Si Si Si O O O O O Si O O O O O O O O O Si O O O Si Si O O O Si O Si O O Si Si O O Hf Hf O O Hf O Hf O O O O Hf Hf O Hf O Hf O O Hf O O O O O Hf O Hf O O O O Hf O O O O Hf O O Hf O O Hf Hf O O Hf O Hf Hf O Hf O O O Hf O O O Hf O O O O O O Hf Hf O Be Cs O O O O O O Be Cs Cs Be Cs Be", "tags": "01010000111111011111110110011001001011101000011110000010000101001101001012122112212112211222111221112121111122121111221112221212122122122212122211111111111111", "positions_angstrom": [[3.743, 9.258, 7.346], [5.383, 3.244, 11.305], [0.996, 9.025, 6.504], [3.395, 1.676, 10.76], [5.669, 6.847, 7.512], [3.729, 0.395, 7.559], [1.188, 6.043, 6.185], [9.689, 3.949, 5.954], [7.994, 7.204, 13.653], [2.608, 8.328, 12.657], [8.693, 2.117, 13.585], [8.757, 1.042, 9.389], [1.137, 7.314, 10.086], [2.971, 4.646, 11.96], [6.398, 7.084, 8.937], [8.483, 4.631, 13.212], [3.9, 5.708, 12.752], [8.015, 3.508, 14.264], [0.283, 4.787, 10.063], [9.323, 10.133, 9.937], [6.372, 3.27, 13.906], [2.396, 3.254, 12.605], [3.985, 4.706, 6.306], [8.477, 10.211, 12.41], [2.932, 1.73, 12.341], [5.349, 4.508, 5.381], [6.988, 3.467, 7.214], [8.693, 1.895, 10.807], [1.976, 0.467, 12.719], [10.188, 5.199, 8.619], [9.614, 4.097, 7.581], [0.086, 9.012, 12.08], [8.946, 6.193, 8.904], [3.477, 3.138, 6.545], [1.717, 5.746, 12.042], [4.702, 2.614, 8.627], [5.652, 2.457, 12.715], [8.357, 6.103, 12.575], [4.242, 2.954, 10.149], [4.295, 1.884, 7.242], [8.214, 1.302, 12.269], [2.595, 9.152, 6.197], [4.532, 5.652, 7.557], [8.241, 4.316, 5.248], [0.747, 9.041, 8.115], [3.328, 4.301, 10.391], [0.538, 6.102, 10.987], [8.188, 8.156, 10.654], [9.795, 6.461, 11.875], [8.18, 1.117, 6.21], [0.695, 7.567, 5.838], [9.844, 1.242, 8.219], [0.072, 10.287, 6.016], [0.232, 5.026, 5.367], [1.91, 9.756, 10.486], [2.716, 5.594, 5.781], [6.854, 4.629, 6.063], [5.634, 1.477, 6.43], [7.288, 1.22, 8.621], [6.595, 1.229, 12.276], [9.772, 1.103, 6.568], [9.182, 9.276, 11.295], [5.046, 8.304, 7.009], [3.22, 8.6, 8.739], [7.39, 5.899, 11.199], [7.743, 6.776, 9.87], [6.85, 6.189, 6.573], [1.706, 8.641, 9.339], [0.929, 5.877, 7.796], [10.278, 2.436, 5.77], [1.64, 9.476, 12.062], [7.044, 1.832, 7.125], [4.304, 1.687, 13.22], [2.91, 2.993, 21.739], [3.194, 1.118, 18.343], [1.662, 6.484, 23.325], [5.765, 4.739, 23.749], [9.733, 10.117, 18.117], [0.593, 9.987, 19.665], [0.515, 4.735, 23.752], [1.662, 2.987, 23.325], [4.476, 9.854, 18.165], [8.16, 2.986, 21.74], [1.957, 9.921, 18.086], [7.836, 8.208, 16.187], [9.573, 8.235, 22.221], [6.912, 2.987, 23.326], [4.156, 6.526, 18.114], [0.78, 3.07, 19.654], [0.517, 8.235, 23.746], [4.324, 8.239, 22.221], [5.439, 9.988, 21.936], [5.034, 4.67, 20.121], [2.357, 4.991, 17.601], [9.933, 2.736, 18.144], [0.517, 1.237, 23.748], [8.159, 6.49, 21.739], [7.217, 10.312, 18.031], [0.417, 4.937, 16.959], [3.095, 8.269, 18.601], [2.958, 4.74, 23.697], [5.721, 6.43, 19.409], [0.188, 6.483, 21.936], [10.174, 7.238, 15.461], [1.705, 4.999, 19.626], [6.936, 1.191, 20.084], [5.886, 9.953, 19.616], [4.534, 8.226, 20.118], [0.19, 2.987, 21.935], [2.908, 9.986, 21.738], [4.826, 2.563, 17.892], [9.574, 4.735, 22.222], [9.71, 4.751, 19.91], [9.532, 6.678, 18.02], [8.458, 1.31, 18.729], [9.705, 8.309, 20.061], [8.209, 1.24, 23.697], [1.66, 9.985, 23.323], [8.419, 8.496, 18.021], [9.772, 1.188, 20.196], [1.69, 8.208, 20.015], [9.574, 1.238, 22.222], [5.766, 1.237, 23.751], [6.91, 6.488, 23.324], [5.778, 2.852, 19.583], [2.959, 8.237, 23.696], [0.387, 6.586, 19.598], [2.958, 1.239, 23.691], [1.682, 1.227, 19.837], [8.206, 4.738, 23.694], [4.324, 4.738, 22.222], [4.474, 1.208, 20.062], [8.209, 8.238, 23.697], [8.158, 9.989, 21.74], [8.852, 4.565, 17.839], [5.438, 2.988, 21.937], [2.909, 6.488, 21.739], [5.767, 8.24, 23.748], [2.212, 3.023, 18.224], [0.186, 9.986, 21.936], [7.486, 3.101, 18.496], [4.326, 1.237, 22.22], [6.912, 9.988, 23.326], [5.438, 6.489, 21.934], [0.177, 6.567, 16.716], [5.73, 10.42, 15.556], [7.086, 5.649, 18.227], [3.282, 1.447, 16.348], [1.588, 7.005, 17.738], [8.277, 3.814, 15.789], [3.522, 4.27, 16.198], [6.923, 8.166, 19.358], [3.891, 2.844, 16.601], [5.259, 9.155, 11.145], [5.67, 6.024, 15.467], [2.802, 6.827, 12.699], [0.515, 1.046, 15.689], [8.763, 7.574, 15.094]]}, "structure_after_r2SCAN": {"cell_angstrom": [10.5, 10.5, 29.0], "elements": "Si O Si O Si O Si Si O O O Si O Si O O O Si O O O O Si O Si O O O O Si O O O O O O Si Si Si Si Si O O O O O Si O O O O O O O O O Si O O O Si Si O O O Si O Si O O Si Si O O Hf Hf O O Hf O Hf O O O O Hf Hf O Hf O Hf O O Hf O O O O O Hf O Hf O O O O Hf O O O O Hf O O Hf O O Hf Hf O O Hf O Hf Hf O Hf O O O Hf O O O Hf O O O O O O Hf Hf O Be Cs O O O O O O Be Cs Cs Be Cs Be", "tags": "01010000111111011111110110011001001011101000011110000010000101001101001012122112212112211222111221112121111122121111221112221212122122122212122211111111111111", "positions_angstrom": [[3.743, 9.258, 7.346], [5.251, 3.168, 11.218], [0.996, 9.025, 6.504], [3.134, 1.744, 10.636], [5.669, 6.847, 7.512], [3.729, 0.395, 7.559], [1.188, 6.043, 6.185], [9.689, 3.949, 5.954], [7.623, 6.982, 13.439], [2.469, 8.333, 12.696], [8.508, 1.953, 13.525], [8.743, 0.988, 9.374], [1.095, 7.279, 10.072], [2.908, 4.668, 11.937], [6.398, 7.084, 8.937], [8.38, 4.416, 13.069], [3.819, 5.782, 12.681], [7.798, 3.342, 14.122], [0.274, 4.766, 10.048], [9.225, 10.029, 9.848], [6.194, 3.114, 13.709], [2.373, 3.271, 12.579], [3.985, 4.706, 6.306], [8.372, 10.095, 12.34], [2.768, 1.716, 12.252], [5.349, 4.508, 5.381], [6.988, 3.467, 7.214], [8.719, 1.801, 10.794], [1.751, 0.508, 12.631], [10.188, 5.199, 8.619], [9.614, 4.097, 7.581], [0.008, 8.942, 11.992], [8.946, 6.193, 8.904], [3.477, 3.138, 6.545], [1.618, 5.732, 12.069], [4.702, 2.614, 8.627], [5.516, 2.27, 12.544], [8.236, 5.893, 12.479], [4.09, 2.961, 10.1], [4.295, 1.884, 7.242], [8.097, 1.175, 12.186], [2.595, 9.152, 6.197], [4.532, 5.652, 7.557], [8.241, 4.316, 5.248], [0.747, 9.041, 8.115], [3.251, 4.359, 10.348], [0.467, 6.084, 10.996], [8.132, 8.056, 10.646], [9.679, 6.365, 11.839], [8.18, 1.117, 6.21], [0.695, 7.567, 5.838], [9.844, 1.242, 8.219], [0.072, 10.287, 6.016], [0.232, 5.026, 5.367], [1.862, 9.728, 10.477], [2.716, 5.594, 5.781], [6.854, 4.629, 6.063], [5.634, 1.477, 6.43], [7.288, 1.22, 8.621], [6.49, 1.098, 12.036], [9.772, 1.103, 6.568], [9.108, 9.196, 11.23], [5.046, 8.304, 7.009], [3.22, 8.6, 8.739], [7.338, 5.716, 11.056], [7.713, 6.708, 9.845], [6.85, 6.189, 6.573], [1.705, 8.611, 9.347], [0.929, 5.877, 7.796], [10.278, 2.436, 5.77], [1.54, 9.479, 12.047], [7.044, 1.832, 7.125], [4.178, 1.487, 13.021], [2.235, 2.45, 21.41], [2.629, 0.574, 18.009], [0.987, 5.941, 22.996], [5.09, 4.196, 23.42], [9.165, 9.601, 17.843], [0.03, 9.465, 19.372], [-0.16, 4.192, 23.422], [0.987, 2.444, 22.996], [3.924, 9.312, 17.824], [7.485, 2.443, 21.41], [1.386, 9.392, 17.765], [7.394, 7.72, 15.982], [8.898, 7.692, 21.892], [6.237, 2.444, 22.996], [3.638, 6.012, 17.817], [0.244, 2.526, 19.376], [-0.158, 7.692, 23.416], [3.649, 7.696, 21.892], [4.764, 9.445, 21.606], [4.39, 4.124, 19.793], [1.826, 4.442, 17.288], [9.365, 2.215, 17.888], [-0.158, 0.694, 23.419], [7.484, 5.947, 21.409], [6.659, 9.759, 17.793], [-0.079, 4.383, 16.656], [2.525, 7.738, 18.262], [2.283, 4.197, 23.368], [5.117, 5.916, 19.22], [-0.487, 5.94, 21.606], [9.73, 6.635, 15.125], [1.154, 4.452, 19.303], [6.333, 0.673, 19.789], [5.284, 9.429, 19.345], [3.908, 7.707, 19.802], [-0.485, 2.444, 21.606], [2.233, 9.443, 21.408], [4.289, 2.015, 17.559], [8.9, 4.192, 21.893], [9.157, 4.223, 19.645], [9.032, 6.145, 17.721], [7.867, 0.793, 18.468], [9.109, 7.763, 19.731], [7.534, 0.697, 23.368], [0.986, 9.442, 22.993], [7.875, 7.965, 17.875], [9.199, 0.65, 19.889], [1.111, 7.677, 19.679], [8.9, 0.694, 21.892], [5.091, 0.694, 23.421], [6.235, 5.945, 22.995], [5.183, 2.327, 19.289], [2.284, 7.694, 23.366], [-0.129, 6.05, 19.328], [2.283, 0.696, 23.361], [1.117, 0.685, 19.498], [7.531, 4.195, 23.364], [3.649, 4.195, 21.893], [3.864, 0.679, 19.724], [7.534, 7.695, 23.368], [7.483, 9.446, 21.41], [8.305, 4.074, 17.69], [4.763, 2.444, 21.607], [2.234, 5.944, 21.409], [5.092, 7.697, 23.419], [1.656, 2.472, 17.901], [-0.489, 9.443, 21.606], [6.898, 2.582, 18.197], [3.651, 0.694, 21.89], [6.237, 9.444, 22.997], [4.763, 5.946, 21.605], [-0.327, 5.989, 16.43], [5.296, 10.103, 15.448], [6.554, 5.163, 18.097], [2.754, 0.92, 15.988], [1.071, 6.459, 17.405], [7.872, 3.625, 15.647], [2.994, 3.735, 15.856], [6.316, 7.654, 19.132], [3.349, 2.313, 16.291], [5.514, 8.447, 12.089], [5.282, 5.527, 15.464], [2.651, 6.834, 12.728], [-0.004, 0.674, 15.549], [8.36, 7.158, 14.935]]}, "run_times": ["melt and quench of 2 cells with the learned potential PET-MAD, 64 runs (158 atoms): 2,095 to 4,221 s each on 4 vCPUs (AMD EPYC, Intel Xeon).", "r²SCAN relaxation, 125 runs (158 atoms): 93 to 1,151 s each on 16 vCPUs (AMD EPYC, Intel Xeon).", "HSE06 single point, 4 runs (158 atoms): 336 to 896 s each on 16 vCPUs (AMD EPYC, Intel Xeon)."]}